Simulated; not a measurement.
{"material": "amorphous In₆₆Sn₁₇Zn₁₇ oxide", "family": "amorphous oxide semiconductors", "design": {"base": "In", "second": "Zn", "second_percent": 17, "third": "Sn", "third_percent": 17, "fourth": null, "fourth_percent": 0}, "nominal_atomic_percent": {"In": 26.4, "O": 60.0, "Sn": 6.8, "Zn": 6.8}, "method": "One cell of this glass, which learned potentials quenched from the melt and DFT then relaxed. One cell's values scatter about the glass's. Springs kept the hot anions from pairing. So fast a quench leaves more disorder than a real glass has, and the composition may really crystallise or unmix. VASP then calculated the cells in r²SCAN+rVV10 at one k-point, without spin. A cell counts as relaxed if no force is over 0.15 eV/Å. A learned potential proposes how the ions follow a strain or a field, and directions in which it slides are pinned. That can leave one cell's modulus a fifth too high. The moduli are Voigt's averages, an upper bound. Neighbours are counted within 1.32 times the cation's usual distance to its three nearest anions, and their means are over the cations. The mean bond length averages each kind of bond's median. The formation energy is from the elements' crystals and molecules, whose runs had their own cutoff and k-meshes, with no correction. The electrons' responses are plain r²SCAN's. ε∞ is from our DFT code, by perturbation theory on a 3×3×3 mesh, with the cells as VASP had relaxed them. The ions' part of κ is VASP's, with Born charges from a finite field at one k-point. The spectrum is VASP's, of independent electrons on a 3×3×3 mesh, with the empty bands raised by HSE06's shift. Tauc's line is fitted where α is 30,000 to 200,000 per cm, and no gap is given where it ends well below the cells' lowest transitions. The index is at 633 nm, from our DFT code's ε∞, with that spectrum's dispersion.", "check_against_measurements": {"summary": "Against measurements on dense films and bulk glasses of oxides and oxynitrides, this method's mean error, and its root-mean-square error in a change, were: density 1% low and 5% (45 cases); Young's modulus 18% low and 21% (29 cases); index 1% high and 3% (34 cases); dielectric constant κ 3% low and 37% (76 cases); Tauc gap 13% low and 23% (31 cases, and 1 with no value). Over amorphous materials of all sorts, they were 1% high and 2% for 50 bond lengths, and 1% high and 13% for 53 coordination numbers. No formation energy or thermal conductivity was compared. Those cases had ε∞ from VASP's finite field at one k-point, so the index and κ with our DFT code's ε∞ haven't been compared with measurements.", "properties": {"density": {"bar": "met", "least_change_taken_as_resolved": "12%"}, "Young's modulus": {"bar": "missed, with an error in a change of 21% (23% among films), against a bar of 11% and 64% for predicting no change", "least_change_taken_as_resolved": "26%"}, "refractive index": {"bar": "missed, with an error in a change of 4.1% among films, against a bar of 3.5% and 19% for predicting no change", "least_change_taken_as_resolved": "7%"}, "dielectric constant κ": {"bar": "missed, with an error in a change of 37% (45% among films), against a bar of 15% and 90% for predicting no change", "least_change_taken_as_resolved": "57%"}, "mean bond length": {"bar": "missed, with an error in a change of 2.7% among films, against a bar of 2% and 22% for predicting no change", "least_change_taken_as_resolved": "4%"}, "mean coordination number": {"bar": "missed, with an error in a change of 13% (15% among films), against a bar of 10% and 69% for predicting no change", "least_change_taken_as_resolved": "17%"}}}, "atoms_in_the_cell": {"In": 26, "O": 59, "Sn": 7, "Zn": 6}, "density_g_per_cm3": 6.731, "youngs_modulus_gpa": 116.067, "mean_coordination": 5.667, "mean_bond_length_angstrom": 2.138, "formation_energy_ev_per_atom": -1.75, "static_dielectric_constant": 16.068, "refractive_index": 2.182, "bulk_modulus_gpa": 114.365, "shear_modulus_gpa": 43.606, "electronic_dielectric_constant": 4.467, "hse06_gap_between_levels_at_gamma_ev": 2.08, "failures": [], "structure_from_the_learned_potential": {"cubic_cell_side_angstrom": 10.855, "positions_angstrom": {"In": [[10.844, 8.263, 0.744], [9.277, 0.078, 6.321], [1.329, 4.298, 7.693], [7.064, 2.865, 1.184], [3.754, 8.058, 2.493], [6.475, 0.818, 8.283], [4.3, 3.779, 6.61], [1.407, 0.081, 2.241], [5.188, 7.048, 9.074], [1.201, 2.854, 0.634], [9.458, 5.033, 2.167], [1.501, 9.42, 5.131], [3.87, 6.786, 5.785], [1.043, 6.552, 3.457], [9.787, 6.934, 6.306], [8.559, 10.654, 0.849], [3.849, 9.855, 7.412], [5.325, 10.779, 2.482], [1.341, 8.01, 8.238], [0.485, 0.151, 9.696], [6.507, 9.31, 5.45], [10.469, 2.773, 4.064], [9.055, 8.67, 3.459], [6.544, 3.97, 9.125], [1.317, 1.386, 6.662], [9.906, 5.604, 9.606]], "O": [[3.506, 2.925, 4.86], [7.76, 0.955, 10.04], [3.469, 1.064, 2.338], [1.502, 9.786, 0.39], [2.135, 9.307, 3.212], [0.347, 6.166, 7.635], [8.23, 6.831, 7.898], [1.878, 10.146, 8.475], [9.716, 9.668, 10.189], [5.493, 7.813, 6.78], [8.657, 3.094, 2.654], [5.243, 2.604, 8.006], [6.711, 8.481, 9.864], [7.661, 8.915, 1.792], [5.524, 3.951, 2.342], [0.01, 4.794, 3.674], [10.395, 1.631, 0.0], [4.577, 0.226, 9.109], [5.633, 1.552, 3.888], [3.033, 6.685, 3.963], [5.758, 5.308, 7.726], [8.613, 5.153, 5.855], [6.418, 5.816, 10.337], [7.652, 5.927, 2.156], [10.22, 10.001, 2.102], [0.846, 2.014, 2.579], [2.398, 1.243, 10.466], [10.119, 7.166, 2.356], [5.085, 9.233, 3.885], [0.219, 0.179, 5.296], [8.153, 10.31, 4.549], [2.565, 8.293, 6.523], [10.2, 8.736, 7.575], [2.849, 0.124, 5.88], [8.256, 3.772, 10.481], [2.78, 4.046, 1.593], [4.405, 9.545, 1.041], [5.293, 6.832, 1.79], [3.798, 5.971, 10.269], [5.366, 3.091, 10.664], [8.873, 1.973, 5.271], [5.539, 5.515, 5.056], [0.816, 7.051, 10.024], [10.135, 3.886, 8.499], [1.873, 4.052, 9.81], [3.028, 5.341, 6.956], [7.836, 2.595, 7.881], [10.843, 7.93, 4.792], [0.031, 4.821, 0.613], [5.497, 10.849, 6.498], [7.799, 10.066, 7.569], [3.634, 8.473, 9.081], [0.347, 3.17, 6.055], [2.633, 2.601, 7.669], [7.882, 7.669, 5.163], [8.996, 7.2, 10.547], [1.943, 7.079, 1.576], [10.349, 1.07, 8.025], [7.145, 0.881, 1.925]], "Sn": [[8.524, 8.611, 8.865], [9.184, 2.291, 9.369], [3.32, 10.135, 10.35], [3.897, 2.92, 2.91], [6.96, 6.199, 6.343], [2.021, 5.662, 0.169], [7.102, 7.281, 0.739]], "Zn": [[4.38, 1.054, 5.219], [6.063, 5.67, 3.223], [4.899, 4.944, 0.63], [9.166, 3.467, 6.598], [7.604, 1.522, 3.885], [3.754, 2.263, 9.387]]}}, "structure_relaxed_by_dft": {"cubic_cell_side_angstrom": 10.832, "positions_angstrom": {"In": [[10.83, 8.236, 0.748], [9.264, 0.06, 6.31], [1.323, 4.273, 7.661], [7.043, 2.867, 1.196], [3.742, 8.016, 2.5], [6.461, 0.835, 8.268], [4.285, 3.769, 6.594], [1.403, 0.077, 2.23], [5.143, 7.082, 9.041], [1.2, 2.854, 0.628], [9.442, 5.002, 2.143], [1.511, 9.399, 5.106], [3.867, 6.778, 5.778], [1.031, 6.522, 3.447], [9.773, 6.904, 6.276], [8.553, 10.636, 0.843], [3.799, 9.891, 7.407], [5.366, 10.716, 2.526], [1.318, 8.029, 8.2], [0.501, 0.141, 9.661], [6.495, 9.294, 5.498], [10.471, 2.739, 4.08], [9.035, 8.649, 3.458], [6.521, 3.978, 9.113], [1.317, 1.303, 6.711], [9.853, 5.612, 9.555]], "O": [[3.502, 2.941, 4.828], [7.743, 0.949, 10.022], [3.501, 1.033, 2.28], [1.525, 9.751, 0.351], [2.132, 9.272, 3.178], [0.361, 6.157, 7.596], [8.229, 6.784, 7.92], [1.757, 10.228, 8.222], [9.707, 9.644, 10.16], [5.478, 7.802, 6.829], [8.662, 3.062, 2.647], [5.241, 2.608, 7.984], [6.678, 8.486, 9.842], [7.637, 8.905, 1.79], [5.52, 3.934, 2.343], [0.007, 4.764, 3.673], [10.382, 1.617, 0.006], [4.576, 0.247, 9.113], [5.639, 1.546, 3.877], [3.015, 6.653, 3.963], [5.731, 5.3, 7.71], [8.592, 5.125, 5.855], [6.383, 5.821, 10.301], [7.633, 5.891, 2.138], [10.209, 9.979, 2.094], [0.877, 2.014, 2.576], [2.393, 1.23, 10.444], [10.084, 7.137, 2.355], [5.088, 9.16, 3.915], [0.216, 0.174, 5.262], [8.128, 10.274, 4.545], [2.576, 8.276, 6.508], [10.147, 8.718, 7.535], [2.856, 0.126, 5.798], [8.243, 3.779, 10.477], [2.786, 4.049, 1.585], [4.464, 9.489, 1.076], [5.273, 6.799, 1.784], [3.78, 6.005, 10.233], [5.342, 3.093, 10.648], [8.858, 1.952, 5.275], [5.532, 5.515, 5.052], [0.794, 7.045, 9.977], [10.132, 3.875, 8.495], [1.916, 4.021, 9.774], [3.021, 5.336, 6.955], [7.81, 2.611, 7.882], [10.825, 7.916, 4.776], [0.038, 4.808, 0.583], [5.474, 0.013, 6.506], [7.756, 10.033, 7.547], [3.538, 8.534, 9.103], [0.361, 3.115, 6.062], [2.639, 2.58, 7.639], [7.865, 7.646, 5.184], [8.966, 7.193, 10.545], [1.925, 7.062, 1.561], [10.275, 1.062, 8.024], [7.141, 0.88, 1.914]], "Sn": [[8.495, 8.598, 8.848], [9.165, 2.292, 9.361], [3.385, 10.16, 10.416], [3.893, 2.894, 2.883], [6.948, 6.178, 6.352], [2.004, 5.658, 0.138], [7.073, 7.266, 0.74]], "Zn": [[4.384, 1.079, 5.213], [6.059, 5.644, 3.225], [4.867, 4.956, 0.64], [9.16, 3.443, 6.592], [7.611, 1.521, 3.874], [3.731, 2.31, 9.37]]}}, "run_times": ["r²SCAN response to a field in our DFT code, 4 runs (97 to 100 atoms): 29 to 38 s each on one H100."]}